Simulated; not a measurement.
{"molecule": "IrMe2", "what": "The cross section and rate for the ionisation of dimethyliridium by electrons, with its polarisability, in the gas", "formula": "C2H6Ir", "ligands": {"Me": "methyl"}, "about": "Each species is calculated as one molecule in vacuum, in its lowest form found. Molecules are chosen to fill series, and some have never been made.", "series": ["The ions of MMe2, in the gas", "The ions of IrMeX, in the gas", "The ions of IrX2, in the gas", "The ions of IrMeₙ, in the gas", "The ions of IrMe₂₋ₙFₙ, in the gas", "The ions of IrMe₂₋ₙClₙ, in the gas"], "method": {"structure": "The lowest form found of the neutral, a doublet, from starts that the learned potential OrbMol-v2 proposed. It was relaxed in ωB97X-D3(BJ), in PySCF.", "cross_section": "The binary-encounter-Bethe (BEB) model of Kim and Rudd (Phys. Rev. A 50, 3954), a formula with no fitted constant, on the binding and kinetic energies of Hartree–Fock orbitals from PySCF 2.15.1. Those are in def2-TZVP. The level with the largest share (99%) of the orbital that ωB97X-D3(BJ)'s ion lacks is moved to ωB97M-V's vertical ionisation energy, as is any that lies above that, and the others keep Hartree–Fock's energies, which are often too deep. The rates depend strongly on those levels, so they're rougher than the peak. It's the total over all the ions that a collision gives, but leaves out excitation followed by autoionisation. Orbitals of like energies are listed together. Atoms beyond Ne have that basis uncontracted, and SBKJC core potentials, after Huo and Kim (Chem. Phys. Lett. 319, 576). Ionisation from those cores is left out.", "on_G₀W₀'s_levels": "The same sum, on ωB97X-D3(BJ)'s orbitals in that basis, with their binding energies from PySCF's G₀W₀ (density-fitted, by analytic continuation), and with no level moved. Each estimates a band of the photoelectron spectrum, without spin–orbit coupling, though beyond about 20 eV a real band often breaks up into satellites. Levels that DFT puts deeper than 40 eV only keep DFT's energies, and are marked so. A level's make-up is Löwdin's, in the free atoms' orbitals. Each spin has levels of its own, which only roughly stand for the ion's multiplets.", "dipole_and_polarisability": "ωB97M-V without its VV10 term, in PySCF, with all electrons in x2c-TZVPPall and diffuse functions. The polarisability is the electronic part alone, from the dipole in small static fields."}, "checks_against_measurements": ["On 1 measured peak cross section of a transition metal's compound, BEB on Hartree–Fock's levels is off by 0.30 Å² (2.0%), but that is too few to judge. BEB on G₀W₀'s levels is off by 9.7%.", "The rates, and the cross sections away from the peak, aren't checked.", "On 23 measured first photoelectron bands of transition metals' compounds (mostly closed shells), G₀W₀ is off by a mean of 0.25 eV (2.6%) and at most 0.7 eV, which passes the limit of 5% that was set beforehand. Their deeper levels aren't checked.", "On 16 measured polarisabilities (of hydrides, halides, three metallocenes and OsO4), ωB97M-V is off by a mean of 0.31 Å³ (3.6%), which passes the limit of 6% that was set beforehand, as do its trends. It had no case like this one, so this counts as unchecked."], "vertical_ionisation_energy_eV": {"ωB97M-V": 7.96, "PBE0-D3(BJ)": 7.88, "r²SCAN-D4": 7.85, "B2GP-PLYP-D3(BJ)": 7.99, "CCSD(T)": 8.02}, "Hartree–Fock_orbitals_[binding_eV,kinetic_eV,electrons]": [[9.2, 48.0, 1], [9.4, 36.6, 1], [9.8, 57.2, 2, "moved to the ionisation energy"], [10.4, 56.4, 2], [10.7, 49.1, 1], [11.8, 40.9, 2], [11.9, 33.0, 1], [12.4, 45.3, 1], [14.7, 25.4, 2], [15.1, 27.3, 4], [15.5, 28.2, 2], [24.9, 33.9, 4], [64.3, 60.4, 2], [65.9, 59.9, 3], [66.8, 59.5, 1], [112.9, 45.6, 2], [305.0, 435.9, 4]], "BEB_cross_section_Å²": {"8 eV": 0.00557, "10 eV": 0.41, "12 eV": 1.18, "15 eV": 2.75, "20 eV": 5.79, "30 eV": 9.69, "50 eV": 12.6, "70 eV": 13.1, "100 eV": 12.7, "200 eV": 10.0, "500 eV": 5.89, "1000 eV": 3.57}, "its_peak": {"eV": 70, "Å²": 13.1}, "BEB_rate_coefficient_for_Maxwellian_electrons_m³_per_s": {"kT = 2 eV": {"value": 6.3e-16, "with_the_methods'_highest_and_lowest_ionisation_energies": [6.2e-16, 6.5e-16]}, "kT = 3 eV": {"value": 4.1e-15, "with_the_methods'_highest_and_lowest_ionisation_energies": [4e-15, 4.2e-15]}, "kT = 5 eV": {"value": 2.2e-14, "with_the_methods'_highest_and_lowest_ionisation_energies": [2.2e-14, 2.3e-14]}, "kT = 10 eV": {"value": 1e-13, "with_the_methods'_highest_and_lowest_ionisation_energies": [1e-13, 1e-13]}}, "on_G₀W₀'s_levels": {"G₀W₀_levels_[binding_eV,kinetic_eV,electrons,make-up]": [[7.9, 45.7, 1, "69% Ir 5d, 20% Ir 6s"], [8.2, 56.1, 2, "92% Ir 5d"], [8.5, 42.5, 1, "60% Ir 5d, 28% Ir 6s"], [8.7, 56.1, 2, "91% Ir 5d"], [9.2, 49.9, 1, "78% Ir 5d"], [11.3, 43.2, 2, "48% C 2p, 44% Ir 5d"], [11.4, 33.3, 1, "65% C 2p"], [11.5, 38.0, 1, "55% C 2p, 29% Ir 5d"], [14.1, 26.9, 6, "56% C 2p, 35% H 1s"], [14.5, 28.0, 2, "52% C 2p, 30% H 1s"], [22.0, 34.9, 4, "52% C 2s, 40% H 1s"], [58.4, 60.6, 4, "99% Ir 5p", "DFT's"], [59.0, 60.3, 2, "99% Ir 5p", "DFT's"], [101.7, 46.7, 2, "97% Ir 5s", "DFT's"], [279.4, 435.5, 4, "99% C 1s", "DFT's"]], "BEB_cross_section_Å²": {"8 eV": 0.00689, "10 eV": 0.811, "12 eV": 1.93, "15 eV": 3.92, "20 eV": 7.34, "30 eV": 11.6, "50 eV": 14.6, "70 eV": 15.0, "100 eV": 14.4, "200 eV": 11.2, "500 eV": 6.53, "1000 eV": 3.94}, "its_peak": {"eV": 68, "Å²": 15.0}, "BEB_rate_coefficient_for_Maxwellian_electrons_m³_per_s": {"kT = 2 eV": 9.8e-16, "kT = 3 eV": 5.8e-15, "kT = 5 eV": 2.9e-14, "kT = 10 eV": 1.3e-13}, "agreement": "Its first level, at 7.92 eV, is 1% below ωB97M-V's vertical ionisation energy without its spin–orbit shift. Its peak is 14% above that on Hartree–Fock's levels, and its rate at kT = 3 eV is 44% above theirs."}, "in_ωB97M-V": {"dipole_moment_D": 0.19, "mean_polarisability_Å³": 11.2}, "atoms_in_ωB97X-D3(BJ)_Å": "Ir 0.000 0.000 0.000; C 1.170 0.608 -1.480; H 1.842 1.430 -1.220; H 1.736 -0.189 -1.969; H 0.412 0.989 -2.197; C 0.839 -0.798 1.608; H -0.060 -1.023 2.220; H 1.374 -1.733 1.423; H 1.479 -0.115 2.172", "run_times": ["ωB97X-D3(BJ) relaxations of a neutral species, with its vibrations, and its single points in four functionals and with spin–orbit coupling, and its ions at that structure, its Hartree–Fock orbitals and its dipole in small fields, in PySCF (9 atoms): 980 s on 4 vCPUs (AMD EPYC).", "ωB97X-D3(BJ) single points of a neutral and its cation, with the neutral's Hartree–Fock orbitals and G0W0 levels, in PySCF (9 atoms): 27 s on 4 vCPUs (AMD EPYC)."]}